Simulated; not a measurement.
{"formula": "Nb6MnGa2", "space_group": "P-62m", "property": "magnetocrystalline anisotropy and orbital moments", "method": {"name": "r²SCAN with spin–orbit coupling, in the projected form, by second variation, summed by tetrahedra", "program": "dft", "known_error": "On 20 ferromagnetic metals in our tests, given their measured structures and orders, it had the measured easy direction for 16 and the anisotropy constant within a factor of two for 10, but another order can reverse its sign. r²SCAN has no unique form for spins that can tilt. On 60 random magnets with small cells, in the DFT code but with smearing, older PAW data and coarser k-meshes, the spin–orbit part in its multicollinear form, which we trust less, differed from the projected form's by a median of 21%, and had the other sign for 6. In the projected form, second variation came within 10% of self-consistent runs for 56 of the 58 of those that had both."}, "notes": ["The anisotropy is for 0 K, and includes the dipolar energy. We haven't tested the orbital moments against measurements.", "An element's sites are numbered as they come in the structure.", "The remaining notes are on the crystal's structure and ground state.", "r²SCAN can give a metal moments that are too large, or that the real one lacks, and can choose the wrong order."], "structure": {"cell": {"a": 7.235, "c": 3.327}, "sites": [["Nb", "3f", 0.4134, 0, 0], ["Nb", "3g", 0.7444, 0, 0.5], ["Mn", "1a", 0, 0, 0], ["Ga", "2d", "1/3", "2/3", 0.5]], "relaxed_in": "r²SCAN", "starting_structure": "a calculated one from the Alexandria database"}, "values": {"anisotropy_constant_MJ_per_m3": -0.15, "anisotropy_energy_meV_per_magnetic_atom": -0.14, "easy_plane_at_right_angles_to": "c", "direction_is_clear_of_the_k_point_error": true, "orbital_moments_μB": {"spins along c": {"Nb2": -0.011, "Mn": 0.005}, "spins along a": {"Nb2": -0.008, "Mn": 0.002}}}, "ground_state": {"method": "r²SCAN", "program": "dft", "energy_above_hull_meV_per_atom": 68, "magnetic_order": "ferromagnetic"}, "notes_on_the_results": {"notes": ["Spin–orbit coupling is added to the collinear state by second variation. In r²SCAN the spin moments within atomic spheres are Nb2 −0.17, Mn 1.31 μB.", "The spins lie in the plane at right angles to c. Along c they cost 0.141 meV per magnetic atom more, so K = −0.149 MJ/m³, to within about 0.062 from the k-points and how they are summed.", "In meV per magnetic atom, the energy along a less that along c is made of −0.115 from spin–orbit coupling in second variation with smearing, −0.027 from removing the smearing and +0.001 from the dipolar fields between the atoms (without a sample's shape). Half the change in each element's spin–orbit energy is Nb −0.122, Mn +0.009, Ga +0.000. That splits what two elements cause together equally between them, and would add up to the first part if second order were exact.", "Orbital moments are means over a site's atoms, projected on orthogonalised (Löwdin) atomic orbitals, in second variation, and positive where parallel to the atom's spin.", "The dipolar part is summed over the spin density of the run without spin–orbit coupling. It leaves out each atom's field on itself, taking an atom to be all the points that lie nearest to it. With touching spheres as the atoms, it would be +0.000 meV per magnetic atom, in place of +0.001.", "In its projected form, r²SCAN sees the spin density only along the direction that is being tested, so a tilt of the spins away from that direction has no exchange field.", "The finest k-mesh has 2,200 points. The directions' energies are summed on it by tetrahedra, which have no smearing but converge more slowly with the k-mesh. The density, the spin and orbital moments and the elements' shares have a Gaussian smearing of 0.1 eV. The PAW data and the cutoff, of 528 eV, are the defaults of the DFT code."]}, "run_times": {"this_property": ["r²SCAN single point (9 atoms, 275 k-points, spin-polarised): 83 s on 4 vCPUs (Intel Xeon).", "NumPy and SciPy, dipolar sum over the spin density: 13 s on 4 vCPUs (Intel Xeon).", "r²SCAN single point with force-theorem magnetic anisotropy, continued from the converged state (9 atoms, 275 k-points, 2,200-point k-mesh for the non-self-consistent bands, spin-polarised): 8.6 min on 4 vCPUs (Intel Xeon).", "Together these used 41 vCPU-minutes."]}}